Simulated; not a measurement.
{"formula": "BaTeSe2", "space_group": "P2/m", "property": "Bader charges", "method": {"name": "r²SCAN+rVV10, with Bader's analysis of the density", "program": "our DFT code", "known_error": "In our tests on over 100 crystals, our DFT code's and VASP's mean charges of an element differed by 0.01 e in the median, and by about 0.3 e at most, in perchlorates, where our DFT code's match a calculation with all the electrons."}, "notes": ["A Bader charge is not an oxidation state: in a salt it's usually smaller, and in an alloy it also counts how the atoms share the space.", "Our own script averages the atoms' charges, and gives any maximum of the density on a bond between two like atoms of a non-metal or metalloid to those atoms.", "The values leave out spin–orbit coupling."], "caution": "The crystal's structure or ground state is in some doubt; see the notes after the results.", "values": {"mean_charges_e": {"Ba": 1.4, "Te": 0.36, "Se": -0.88}, "mean_basin_volumes_Å3": {"Ba": 26.6, "Te": 31.0, "Se": 31.7}}, "structure": {"cell": {"a": 4.394, "b": 3.984, "c": 7.182, "beta": 105.81}, "sites": [["Ba", "1a", 0, 0, 0], ["Te", "1g", 0.5, 0, 0.5], ["Se", "2n", 0.3985, 0.5, 0.7552]], "relaxed_in": "r²SCAN+rVV10", "starting_structure": "a calculated one from the Alexandria database"}, "ground_state": {"method": "r²SCAN+rVV10", "program": "our DFT code", "energy_above_hull_meV_per_atom": 95, "magnetic_order": "none"}, "notes_on_the_results": {"notes": ["The remaining notes are on the crystal's structure and ground state.", "Another structure of this formula, one from Alexandria in space group Pm, lies 76 meV per atom below the crystal.", "In r²SCAN+rVV10, a gap as narrow as this crystal's is often half the real one, or less."]}, "run_times": {"this_property": ["Our DFT code, r²SCAN+rVV10 single point with Bader charges (4 atoms, 324 k-points): 11 s on 4 vCPUs (AMD EPYC)."]}}